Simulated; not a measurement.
{"formula": "Bi3Te2Cl10", "space_group": "P-1", "property": "electric field gradients and quadrupole couplings", "method": {"name": "r²SCAN+rVV10", "program": "dft", "known_error": "In our tests on 74 crystals, 83 quadrupole couplings of various elements lay typically 10% from the measured ones, and within 25% four times in five, though small ones can be far off."}, "notes": ["The gradients are for atoms at rest. Vzz is the tensor's principal value of largest size. A coupling is the size of eQVzz/h, for the isotope's tabulated quadrupole moment Q (Stone, IAEA, INDC(NDS)-0833, 2021, and for Bi arXiv:2503.19488). A site's number counts its element's sites in the structure's order. The gradients are calculated with harder PAW data than usual, which can change the gradients at elements other than Bi by about a tenth.", "Spin–orbit coupling is left out, which can move the gradients at and beside Bi and Te. In our tests it moved some heavy elements' by next to nothing, and Bi's in Bi₂Se₃ by over half."], "caution": "Some of these results are doubtful; see the notes after them.", "values": {"sites": {"Bi1": {"Vzz_1e21_V_per_m2": -22.6, "asymmetry": 0.72, "Vzz_axis": "at 24° to its shortest bond (to Cl)", "isotope": "209Bi", "quadrupole_coupling_size_MHz": 230, "highest_NQR_line_MHz": 36.7}, "Bi2": {"Vzz_1e21_V_per_m2": -32.3, "asymmetry": 0.69, "Vzz_axis": "at 31° to its shortest bond (to Cl)", "isotope": "209Bi", "quadrupole_coupling_size_MHz": 330, "highest_NQR_line_MHz": 52.7}, "Bi3": {"Vzz_1e21_V_per_m2": -11.8, "asymmetry": 0.7, "Vzz_axis": "at 16° to its shortest bond (to Cl)", "isotope": "209Bi", "quadrupole_coupling_size_MHz": 121, "highest_NQR_line_MHz": 19.3}, "Te1": {"Vzz_1e21_V_per_m2": -40.3, "asymmetry": 0.76}, "Te2": {"Vzz_1e21_V_per_m2": -50.7, "asymmetry": 0.61}, "Cl1": {"Vzz_1e21_V_per_m2": 12.1, "asymmetry": 0.44, "isotope": "35Cl", "quadrupole_coupling_size_MHz": 23.8, "highest_NQR_line_MHz": 12.3}, "Cl2": {"Vzz_1e21_V_per_m2": 13.6, "asymmetry": 0.08, "isotope": "35Cl", "quadrupole_coupling_size_MHz": 27.0, "highest_NQR_line_MHz": 13.5}, "Cl3": {"Vzz_1e21_V_per_m2": 17.5, "asymmetry": 0.16, "isotope": "35Cl", "quadrupole_coupling_size_MHz": 34.7, "highest_NQR_line_MHz": 17.4}, "Cl4": {"Vzz_1e21_V_per_m2": 13.0, "asymmetry": 0.74, "isotope": "35Cl", "quadrupole_coupling_size_MHz": 25.8, "highest_NQR_line_MHz": 14.0}, "Cl5": {"Vzz_1e21_V_per_m2": -11.5, "asymmetry": 0.53, "isotope": "35Cl", "quadrupole_coupling_size_MHz": 22.6, "highest_NQR_line_MHz": 11.8}, "Cl6": {"Vzz_1e21_V_per_m2": -2.12, "asymmetry": 0.88, "isotope": "35Cl", "quadrupole_coupling_size_MHz": 4.18, "highest_NQR_line_MHz": 2.35}, "Cl7": {"Vzz_1e21_V_per_m2": 8.44, "asymmetry": 0.29, "isotope": "35Cl", "quadrupole_coupling_size_MHz": 16.7, "highest_NQR_line_MHz": 8.45}, "Cl8": {"Vzz_1e21_V_per_m2": 15.6, "asymmetry": 0.2, "isotope": "35Cl", "quadrupole_coupling_size_MHz": 30.8, "highest_NQR_line_MHz": 15.5}, "Cl9": {"Vzz_1e21_V_per_m2": 13.7, "asymmetry": 0.35, "isotope": "35Cl", "quadrupole_coupling_size_MHz": 27.0, "highest_NQR_line_MHz": 13.8}, "Cl10": {"Vzz_1e21_V_per_m2": -11.0, "asymmetry": 0.41, "isotope": "35Cl", "quadrupole_coupling_size_MHz": 21.8, "highest_NQR_line_MHz": 11.2}}}, "structure": {"cell": {"a": 7.193, "b": 8.71, "c": 13.949, "alpha": 88.36, "beta": 82.71, "gamma": 88.67}, "sites": [["Bi", "2i", 0.0561, 0.017, 0.1669], ["Bi", "2i", 0.0872, 0.488, 0.7462], ["Bi", "2i", 0.4201, 0.7386, 0.9754], ["Te", "2i", 0.3128, 0.8742, 0.4598], ["Te", "2i", 0.4119, 0.1688, 0.4266], ["Cl", "2i", 0.0333, 0.1069, 0.3461], ["Cl", "2i", 0.0835, 0.6777, 0.0575], ["Cl", "2i", 0.1749, 0.5369, 0.3515], ["Cl", "2i", 0.1884, 0.2023, 0.7254], ["Cl", "2i", 0.2202, 0.2931, 0.1476], ["Cl", "2i", 0.2598, 0.0399, 0.9745], ["Cl", "2i", 0.2859, 0.7828, 0.8029], ["Cl", "2i", 0.3204, 0.5333, 0.5952], ["Cl", "2i", 0.3627, 0.882, 0.1943], ["Cl", "2i", 0.4085, 0.455, 0.8975]], "relaxed_in": "r²SCAN+rVV10", "starting_structure": "a calculated one from the Materials Project"}, "ground_state": {"method": "r²SCAN+rVV10", "program": "dft", "energy_above_hull_meV_per_atom": 13, "magnetic_order": "none"}, "notes_on_the_results": {"notes": ["By Löwdin's projections, Bi1's p orbital along the axis of Vzz holds 0.65 electrons, and the two across it 0.60 each on average; Bi2's p orbital along the axis of Vzz holds 0.67 electrons, and the two across it 0.59 each on average; Bi3's p orbital along the axis of Vzz holds 0.62 electrons, and the two across it 0.60 each on average. These counts move charge from anions to cations, so they compare only between sites with like neighbours, and to about 0.03 electron. In our tests an imbalance of under 0.2 electron followed the gradient poorly.", "Where the asymmetry is near 1, Vzz's sign and axis say little.", "The remaining notes are on the crystal's structure and ground state.", "Learned potentials relaxed some other structures of this formula and put them higher, and DFT didn't calculate them, so one may still be lower.", "Spin–orbit coupling narrows the gap in r²SCAN+rVV10 little, if at all. In our tests on such compounds of Pb, Bi or Po, that gap was typically 20 to 30% narrower than HSE06's, which may itself be too wide."]}, "run_times": {"this_property": ["r²SCAN+rVV10 single point with electric field gradients (30 atoms, 48 k-points, 800 eV cutoff): 1.7 min on 16 vCPUs (AMD EPYC).", "r²SCAN+rVV10 single point (30 atoms, 48 k-points): 44 s on 16 vCPUs (AMD EPYC).", "Together these used 39 vCPU-minutes."]}}